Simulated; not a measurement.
{"formula": "TlTi5Se8", "space_group": "C2/m", "property": "electric field gradients and quadrupole couplings", "method": {"name": "r²SCAN", "program": "dft", "known_error": "In our tests on 74 crystals, none a known magnet or with a U, 83 quadrupole couplings lay typically 10% from the measured ones, but small ones can be far off, and in four salts with nearly degenerate d orbitals Fe's Mössbauer splittings were mostly 1.6 to 3 times too large."}, "notes": ["The gradients are for atoms at rest. Vzz is the tensor's principal value of largest size. A coupling is the size of eQVzz/h, for the isotope's tabulated quadrupole moment Q (Stone, IAEA, INDC(NDS)-0833, 2021). A site's number counts its element's sites in the structure's order.", "Spin–orbit coupling is left out, which can move the gradients at and beside Tl. In our tests it moved some heavy elements' by next to nothing, and Bi's in Bi₂Se₃ by over half.", "We haven't compared a gradient at Tl with measurement, so the known error doesn't cover it.", "The gradients are those of the magnetic state, whose order, uneven filling of the orbitals or slight distortion can give a site a gradient or an asymmetry that the structure's symmetry forbids. Where it makes a site's atoms differ, the largest is given. An NQR line leaves out the hyperfine field of that order, which would split it.", "The remaining notes are on the crystal's structure and ground state.", "Without a U, r²SCAN can turn an insulating sulfide or selenide with moments into a metal, as r²SCAN did GaV₄S₈ in our tests, though most such metals had no gap in HSE06 either.", "r²SCAN can give a metal moments that are too large, or that the real one lacks, and can choose the wrong order."], "caution": "Some of these results are doubtful; see the notes after them.", "values": {"sites": {"Tl": {"Vzz_1e21_V_per_m2": -3.55, "asymmetry": 0.29}, "Ti1": {"Vzz_1e21_V_per_m2": -3.08, "asymmetry": 0.16, "Vzz_axis": "at 64° to its shortest bond (to Se)", "isotope": "49Ti", "quadrupole_coupling_size_MHz": 18.4, "highest_NQR_line_MHz": 3.94}, "Ti2": {"Vzz_1e21_V_per_m2": -2.1, "asymmetry": 0.5, "Vzz_axis": "along c", "isotope": "49Ti", "quadrupole_coupling_size_MHz": 12.6, "highest_NQR_line_MHz": 2.62}, "Ti3": {"Vzz_1e21_V_per_m2": -2.56, "asymmetry": 0.16, "Vzz_axis": "at 15° to its shortest bond (to Se)", "isotope": "49Ti", "quadrupole_coupling_size_MHz": 15.3, "highest_NQR_line_MHz": 3.26}, "Se1": {"Vzz_1e21_V_per_m2": 5.18, "asymmetry": 0.78}, "Se2": {"Vzz_1e21_V_per_m2": -4.91, "asymmetry": 0.54}, "Se3": {"Vzz_1e21_V_per_m2": -1.49, "asymmetry": 0.42}, "Se4": {"Vzz_1e21_V_per_m2": 3.43, "asymmetry": 0.14}}}, "structure": {"cell": {"a": 18.874, "b": 3.624, "c": 9.179, "beta": 103.95}, "sites": [["Tl", "2a", 0, 0, 0], ["Ti", "2d", 0, 0.5, 0.5], ["Ti", "4i", 0.1505, 0, 0.4894], ["Ti", "4i", 0.2094, 0, 0.8519], ["Se", "4i", 0.0733, 0, 0.674], ["Se", "4i", 0.261, 0, 0.3425], ["Se", "4i", 0.3391, 0, 1.0021], ["Se", "4i", 0.4143, 0, 0.6831]], "relaxed_in": "r²SCAN", "starting_structure": "a measured one from the Crystallography Open Database"}, "ground_state": {"method": "r²SCAN", "program": "dft", "energy_above_hull_meV_per_atom": 0, "magnetic_order": "ferromagnetic", "kind_of_order_is_decided_in_this_method": false}, "notes_on_the_results": {"notes": ["At Tl, Se1, Se2, Se3 and Se4, a coarser mesh of k-points may change the gradient by up to a quarter, or by 0.04 × 10²¹ V/m² where it is small.", "The remaining notes are on the crystal's structure and ground state.", "One compound that might be among its lowest competing phases, TlTi₁₂Se₁₆ (structure by analogy, space group P-1, with 29 atoms in its primitive cell), went uncalculated, so the energy above the hull may be too low.", "The magnetic order is undecided, since the lowest states are too close to rank with confidence."]}, "run_times": {"this_property": ["r²SCAN single point with electric field gradients, 2 runs (14 atoms, spin-polarised): 57 s (360 k-points) and 2.1 min (648 k-points) on 16 vCPUs (AMD EPYC)."]}}